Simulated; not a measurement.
{"property": "core-level binding energies and their shifts (XPS)", "surface": "α-cristobalite SiO₂(101) with 2.4 OSiMe₃ and 2.4 OH per nm²", "species": "SiCl2 (silicon dichloride), after a reaction on the surface. It has become CH3Cl2Si (with CH3 from the slab, bonded to the surface's Si). Within the slab 1 Si–C bond opened.", "structure_from": "r²SCAN+rVV10 in our DFT code relaxed it, after a search with a learned potential. That search was for the whole adsorbate and met this product on the way, so other products may lie lower, and the barrier to it wasn't calculated. In that functional it lies at -2.04 eV from the clean slab and the free adsorbate.", "series": ["Core levels of the products of the adsorption of SiCl2 on the metals, nitrides and oxides that meet in selective deposition, changing the surface"], "slab": "The slab was cut from the bulk crystal, with two sheets of tetrahedra. Its lowest layers are held at the bulk's places, and their cut bonds are capped with H. Its top was annealed with the learned potential PET-MAD-S 1.6, and r²SCAN+rVV10 then chose among several forms. SiMe₃ took the place of H in half of the silanols. Here its cell has 64 O, 37 Si, 48 H, 12 C and 2 Cl in all, on 1.63 nm², which makes 0.61 of the added species per nm². The groups are crowded, and this is one of several ways to place them.", "definition": "A binding energy is the energy that takes one electron out of that atom's core shell, with the other electrons relaxed and the nuclei held, as in the main line of an X-ray photoelectron spectrum (XPS). It counts from the clean face's vacuum level, with the substrate's own lines held where they are on the clean face, as spectra are aligned in practice. A measured spectrum counts from the sample's Fermi level, and so lies several eV lower, so it's the distances between the lines here, the substrate's included, that compare with one. A shift is this line less the other, so that a positive one is a higher binding energy. Its initial-state part is the change in the depth of the shell's Kohn–Sham level without a hole, and its final-state part is the rest, which is negative where the hole is better screened. Satellites, multiplets and vibrations are left out.", "method": "Plane-wave PAW DFT in VASP 6.6.1, in r²SCAN, HSE06 and PBEsol, all on that one structure, with a cutoff of 450 eV, real-space projectors, Gaussian smearing of 0.05 eV, the Γ point, and the Coulomb kernel cut off across the vacuum. The PAW files are O, Si_GW, H, C and Cl_GW. Each energy is the difference of two self-consistent total energies, with and without the hole (ΔSCF). The hole is spherical and has no spin, and the rest of the core is frozen. The runs have no spin. The electron leaves the slab. Our own classical correction turns the thin slab, with a hole in every cell, into a thick solid with one hole. It treats the hole as a charge in a layered dielectric (after Komsa and Pasquarello, Phys. Rev. Lett. 110, 095505, 2013), whose permittivity is the slab's own answer to a field in r²SCAN. With a hole the bands' fillings are held, with few or no empty bands, so VASP's warnings of too few bands and of their order are expected. The energy is minimised until a step gains under 3 meV, or for at most 16 steps (twice, if those still gain over 30), in PBEsol from the ground state's orbitals, and then in each other functional from the last one's. That aims at the state which grows out of the ground state, though where the hole pulls an empty level down, electrons can drift into it. Charges are Bader's, from critic2, and count the hole's own. They're only a rough guide to a shift, since a hole makes its atom's basin swell, and the border between two atoms of one element moves easily. So a species' gain of Bader electrons overstates what the hole draws from the slab, most of all where its atom is bonded to the surface. A bond here is a distance within about 0.4 Å of the sum of two covalent radii.", "scale": "The calculation gives only differences, so each functional is made to match one measured line of each element, which no shift depends on: Si 2p3/2 at 107.1 eV in SiH4 gas (our estimate from the 107.3 eV that Ozaki et al., 2016 give for Si 2p, which we take for the doublet's centre); Cl 2p3/2 at 207.39 eV in HCl gas (as given by Beach, 1985); C 1s at 290.84 eV in CH4 gas (as given by Wang and Chong, 2025); O 1s at 539.9 eV in H2O gas (as given by Ozaki et al., 2016).", "known_errors": "Our lab check was on OH, water and small molecules on oxides, half of them on TiO₂. r²SCAN missed 14 measured shifts between two lines of one element in one sample by 0.30 eV on average, or 11% of their mean size (HSE06 by 0.31 eV and PBEsol by 0.29 eV), and by 1.1 at most, and had the right sign in 14 of the 14 of 0.2 eV or more. It missed 4 distances between lines of unlike elements by 0.34 eV on average, or 0.16% (HSE06 by 0.26 eV and PBEsol by 0.53 eV), and by 0.5 at most. That met our own marks. It had no case like this one, with such a species on this sort of substrate, so these values' errors may be larger. On the molecules by which we chose the PAW files, r²SCAN's shifts differed on average from those of all-electron PySCF, whose whole core relaxes, by 0.18 eV for Si (7%; 6 molecules; 0.11 eV in the final-state part alone), 0.09 eV for Cl (3%; 7 molecules; 0.03 eV in the final-state part alone), 0.05 eV for C (1%; 10 molecules; 0.03 eV in the final-state part alone) and 0.03 eV for O (2%; 8 molecules; 0.05 eV in the final-state part alone). In tests on a few insulators and semiconductors, a line moved by 0.03 eV on average and 0.16 at most with the holes twice as far apart, at the same coverage (21 holes, in PBEsol); by 0.03 eV on average and 0.10 at most with a thicker slab (9 holes, in PBEsol); by 0.01 eV on average and 0.08 at most with a finer k-mesh (15 holes, in PBEsol); by 0.03 eV on average and 0.13 at most with a cutoff of 600 eV and exact projectors (9 holes, in r²SCAN). Between our thin slabs of one compound, the distance of the substrate's own lines from each other varies by up to about 0.4 eV (0.7 in SrTiO₃). No shift of a surface species from a free molecule was checked against measurements, and such a one also has the error of the face's vacuum level. The lines are for this coverage, and include the field of the species in the other cells. In three PBEsol tests outside metals, a quarter of the coverage moved a line by 0.14 to 0.37 eV, or 14 to 27% of the species' change to the vacuum level. A line also depends on its structure: bonds 0.02 Å shorter moved one molecule's Hf 4f by 0.22 eV.", "substrate": {"about": "Its own lines are of a hole on one atom near the clean slab's middle, which is only 7 Å under its outermost atoms, moved by their initial-state shifts to the mean of that element's atoms there.", "binding_energy_eV": {"Si 2p3/2": {"r²SCAN": 107.84, "HSE06": 107.87, "PBEsol": 107.58}, "O 1s": {"r²SCAN": 537.27, "HSE06": 537.23, "PBEsol": 537.22}}, "electronic_permittivity_in_the_slab's_middle_in_r²SCAN": 2.2, "change_of_the_vacuum_level_from_the_clean_face's_in_r²SCAN_eV": 0.22}, "lines": [{"line": "Si 2p3/2", "atom": "Si1", "which_is": "Si in Cl2Si, bonded to 2 Cl, and to C and Si of the surface", "atoms_like_it_with_itself": 1, "bond_lengths_ang": {"Cl": [2.07, 2.08], "surface C": [1.86], "surface Si": [2.37]}, "height_over_the_clean_face's_outermost_heavy_atom_ang": -0.9, "binding_energy_eV": {"r²SCAN": 106.44, "HSE06": 106.51, "PBEsol": 106.34}, "shifts": [{"from": "the substrate's own line", "eV": {"r²SCAN": -1.4, "HSE06": -1.36, "PBEsol": -1.24}, "initial-state_part_in_r²SCAN_eV": -0.6, "final-state_part_in_r²SCAN_eV": -0.8}, {"from": "free SiCl2's Si bonded to 2 Cl", "eV": {"r²SCAN": -2.79, "HSE06": -2.92, "PBEsol": -2.89}, "initial-state_part_in_r²SCAN_eV": -1.25, "final-state_part_in_r²SCAN_eV": -1.54}], "in_r²SCAN": {"bader_charge_without_and_with_the_hole_e": [1.87, 1.16], "species'_gain_of_bader_electrons_with_the_hole": 1.03, "correction_for_the_hole's_images_already_included_eV": 2.21}}, {"line": "Cl 2p3/2", "atom": "Cl2", "which_is": "Cl in Cl2Si, bonded to Si", "atoms_like_it_with_itself": 2, "bond_lengths_ang": {"Si": [2.07]}, "height_over_the_clean_face's_outermost_heavy_atom_ang": -2.1, "binding_energy_eV": {"r²SCAN": 204.33, "HSE06": 204.29, "PBEsol": 204.25}, "shifts": [{"from": "free SiCl2's Cl bonded to Si", "eV": {"r²SCAN": -1.8, "HSE06": -1.81, "PBEsol": -1.9}, "initial-state_part_in_r²SCAN_eV": -0.9, "final-state_part_in_r²SCAN_eV": -0.9}], "in_r²SCAN": {"bader_charge_without_and_with_the_hole_e": [-0.75, -0.01], "species'_gain_of_bader_electrons_with_the_hole": 0.43, "correction_for_the_hole's_images_already_included_eV": 2.17}}, {"line": "Si 2p3/2", "atom": "Si3", "which_is": "surface Si bonded to O and 2 C, and to Si of the species", "atoms_like_it_with_itself": 1, "bond_lengths_ang": {"O": [1.66], "C": [1.86, 1.87], "species Si": [2.37]}, "height_over_the_clean_face's_outermost_heavy_atom_ang": -1.4, "binding_energy_eV": {"r²SCAN": 105.69, "HSE06": 105.74, "PBEsol": 105.65}, "shifts": [{"from": "the substrate's own line", "eV": {"r²SCAN": -2.15, "HSE06": -2.13, "PBEsol": -1.93}, "initial-state_part_in_r²SCAN_eV": -1.46, "final-state_part_in_r²SCAN_eV": -0.69}], "in_r²SCAN": {"bader_charge_without_and_with_the_hole_e": [2.46, 1.34], "correction_for_the_hole's_images_already_included_eV": 2.18}}, {"line": "C 1s", "atom": "C4", "which_is": "surface C bonded to 3 H, and to Si of the species", "atoms_like_it_with_itself": 1, "bond_lengths_ang": {"H": [1.09, 1.09, 1.09], "species Si": [1.86]}, "height_over_the_clean_face's_outermost_heavy_atom_ang": -1.1, "binding_energy_eV": {"r²SCAN": 288.98, "HSE06": 289.0, "PBEsol": 288.97}, "in_r²SCAN": {"bader_charge_without_and_with_the_hole_e": [-0.78, -1.41], "correction_for_the_hole's_images_already_included_eV": 2.2}}], "agreement_of_the_functionals": {"shifts_whose_sign_they_agree_on": 4, "shifts_whose_sign_they_disagree_on": 0, "their_mean_span": "0.15 eV, or 7% of the shifts' mean size"}, "clean_face's_top_atoms'_binding_energies_in_r²SCAN_eV": ["C bonded to 3 H and Si, 0.0 Å deep: 289.00", "Si bonded to O and 3 C, 1.4 Å deep: 105.70", "Si bonded to 4 O, 4.9 Å deep: 107.86", "C bonded to 3 H and Si, 0.8 Å deep: 288.84", "C bonded to 3 H and Si, 1.9 Å deep: 288.60", "Si bonded to 4 O, 4.3 Å deep: 107.73"], "structure": {"about": "In Å, with z along the outward normal. The atoms with lines are numbered, and the rest of the species and the slab's nearest atoms follow.", "cell_ang": [[12.857, 0.0, 0.0], [-2.052, 12.692, 0.0], [0.0, 0.0, 23.0]], "atoms": ["Si1 0.00 0.00 0.00", "Cl2 1.26 -1.19 -1.14", "Si3 -2.30 -0.29 -0.48", "C4 0.54 1.77 -0.17", "Cl 0.32 -0.54 1.98", "H 0.36 2.14 -1.18", "H -0.02 2.39 0.53", "H 1.61 1.86 0.05", "O -2.55 -1.22 -1.84", "C -3.22 -1.08 0.92", "C -2.87 1.45 -0.85", "H -4.26 -1.26 0.62", "H -2.78 -2.03 1.20", "H -3.22 -0.44 1.80", "H -2.25 1.93 -1.61", "H -3.90 1.45 -1.22", "H -2.83 2.08 0.04", "H -0.81 -2.88 0.61", "Si -2.35 -0.80 -3.39", "H -1.22 -3.04 -1.09", "H 2.55 2.29 -2.38", "H 2.08 -3.38 0.80", "H 2.11 4.28 0.96", "O -1.01 0.10 -3.44", "H -4.90 1.05 0.94", "O 2.86 1.38 -2.47", "O 2.68 -3.13 -3.40", "H 3.98 1.67 -0.17", "C -1.03 -3.60 -0.18"]}, "run_times": ["the ground state of a slab in VASP, in PBEsol and then r²SCAN and then HSE06, with its answer to a field (163 atoms): 1,467 s on 16 vCPUs (AMD EPYC).", "a core hole of a slab in VASP, in PBEsol and then r²SCAN and then HSE06, 4 runs (163 atoms): 715 to 1,151 s each on 16 vCPUs (AMD EPYC, Intel Xeon)."]}